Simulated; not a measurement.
{"material": "amorphous Ta₆₃La₂₁Hf₁₆ oxide", "family": "amorphous high-κ oxides", "design": {"base": "Ta", "second": "La", "second_percent": 21, "third": "Hf", "third_percent": 16, "fourth": null, "fourth_percent": 0, "nitrogen": 0}, "nominal_atomic_percent": {"Hf": 4.98, "La": 6.54, "O": 68.85, "Ta": 19.63}, "method": "One cell of this glass, which learned potentials quenched from the melt and DFT then relaxed. One cell's values scatter about the glass's. Springs kept the hot anions from pairing. So fast a quench leaves more disorder than a real glass has, and the composition may really crystallise or unmix. VASP then calculated the cells in r²SCAN+rVV10 at one k-point, without spin. A cell counts as relaxed if no force is over 0.15 eV/Å. A learned potential proposes how the ions follow a strain or a field, and directions in which it slides are pinned. That can leave one cell's modulus a fifth too high. The moduli are Voigt's averages, an upper bound. Neighbours are counted within 1.32 times the cation's usual distance to its three nearest anions, and their means are over the cations. The mean bond length averages each kind of bond's median. The formation energy is from the elements' crystals and molecules, whose runs had their own cutoff and k-meshes, with no correction. The electrons' responses are plain r²SCAN's. The spectrum is of independent electrons on a finer mesh, with the empty bands raised by HSE06's shift. Tauc's line is fitted where α is 30,000 to 200,000 per cm, and no gap is given where it ends well below the cells' lowest transitions. The index is at 633 nm, from ε∞ in a finite field, with that spectrum's dispersion.", "check_against_measurements": {"summary": "Against measurements on dense films and bulk glasses of oxides and oxynitrides, this method's mean error, and its root-mean-square error in a change, were: density 1% low and 5% (45 cases); Young's modulus 18% low and 21% (29 cases); index 1% high and 3% (34 cases); dielectric constant κ 3% low and 37% (76 cases); Tauc gap 13% low and 23% (31 cases, and 1 with no value). Over amorphous materials of all sorts, they were 1% high and 2% for 50 bond lengths, and 1% high and 13% for 53 coordination numbers. No formation energy or thermal conductivity was compared.", "properties": {"density": {"bar": "met", "least_change_taken_as_resolved": "12%"}, "Young's modulus": {"bar": "missed, with an error in a change of 21% (23% among films), against a bar of 11% and 64% for predicting no change", "least_change_taken_as_resolved": "26%"}, "refractive index": {"bar": "missed, with an error in a change of 4.1% among films, against a bar of 3.5% and 19% for predicting no change", "least_change_taken_as_resolved": "7%"}, "dielectric constant κ": {"bar": "missed, with an error in a change of 37% (45% among films), against a bar of 15% and 90% for predicting no change", "least_change_taken_as_resolved": "57%"}, "Tauc gap": {"bar": "missed, with an error in a change of 23%, against a bar of 9% and 39% for predicting no change", "least_change_taken_as_resolved": "26%"}, "mean bond length": {"bar": "missed, with an error in a change of 2.7% among films, against a bar of 2% and 22% for predicting no change", "least_change_taken_as_resolved": "4%"}, "mean coordination number": {"bar": "missed, with an error in a change of 13% (15% among films), against a bar of 10% and 69% for predicting no change", "least_change_taken_as_resolved": "17%"}}}, "atoms_in_the_cell": {"Hf": 5, "La": 7, "O": 68, "Ta": 19}, "density_g_per_cm3": 7.561, "youngs_modulus_gpa": 94.869, "mean_coordination": 6.097, "mean_bond_length_angstrom": 2.128, "formation_energy_ev_per_atom": -3.325, "bulk_modulus_gpa": 65.234, "shear_modulus_gpa": 37.718, "failures": [], "structure_from_the_learned_potential": {"cubic_cell_side_angstrom": 11.213, "positions_angstrom": {"Hf": [[2.591, 8.799, 7.3], [6.644, 6.659, 2.159], [4.52, 1.363, 10.899], [1.506, 10.554, 3.887], [9.778, 0.579, 4.529]], "La": [[11.207, 3.537, 5.175], [1.395, 6.573, 2.378], [4.136, 6.063, 10.525], [9.546, 9.119, 2.065], [0.493, 3.319, 9.561], [7.468, 3.487, 5.099], [5.459, 0.654, 3.471]], "O": [[9.816, 7.065, 6.645], [7.043, 4.279, 10.249], [5.35, 7.609, 0.674], [3.017, 5.084, 1.533], [10.282, 1.412, 0.993], [6.969, 1.767, 11.152], [8.228, 6.224, 0.907], [7.316, 8.562, 1.999], [2.5, 5.604, 4.316], [5.384, 5.158, 5.773], [0.249, 4.567, 2.882], [1.695, 10.534, 6.676], [6.017, 10.415, 7.273], [3.917, 0.97, 7.277], [8.254, 8.858, 7.912], [8.755, 3.411, 1.19], [1.097, 2.751, 0.763], [10.054, 10.744, 7.947], [0.515, 10.04, 0.382], [1.347, 7.503, 6.735], [10.951, 7.556, 0.843], [6.996, 9.336, 10.358], [8.851, 10.943, 0.001], [9.373, 4.872, 5.343], [1.663, 0.319, 2.234], [8.317, 8.392, 4.826], [1.455, 9.571, 9.022], [9.899, 8.863, 9.836], [6.72, 11.103, 1.563], [1.119, 1.659, 7.577], [7.063, 2.81, 7.546], [3.207, 5.341, 6.912], [9.252, 3.094, 9.58], [8.931, 0.048, 2.79], [5.835, 9.647, 4.751], [10.325, 2.317, 3.302], [4.641, 9.687, 2.447], [2.111, 5.117, 9.516], [10.841, 10.023, 3.976], [8.891, 6.042, 9.328], [5.585, 5.857, 8.656], [3.956, 8.189, 5.957], [8.279, 10.879, 5.613], [7.673, 5.968, 3.765], [6.436, 7.588, 6.609], [5.385, 1.85, 9.124], [3.486, 7.398, 8.446], [0.469, 4.61, 7.426], [4.977, 7.018, 3.437], [4.232, 3.478, 10.989], [0.259, 7.089, 9.052], [2.248, 7.582, 0.022], [0.148, 0.919, 9.878], [7.313, 2.087, 2.953], [2.553, 0.994, 10.74], [7.636, 0.616, 8.751], [9.33, 2.204, 5.633], [0.713, 1.0, 4.974], [5.817, 4.897, 1.516], [5.897, 1.649, 5.606], [10.451, 7.127, 3.544], [2.424, 8.727, 3.709], [2.577, 3.007, 5.609], [4.516, 3.551, 3.674], [10.635, 4.665, 0.077], [4.437, 1.812, 1.677], [4.724, 10.568, 10.982], [3.253, 0.176, 4.704]], "Ta": [[8.411, 10.256, 9.573], [2.451, 1.166, 6.155], [0.966, 0.738, 0.539], [9.173, 6.686, 4.762], [7.261, 9.386, 6.103], [8.719, 4.895, 10.978], [1.638, 5.933, 7.896], [9.578, 7.482, 8.424], [4.355, 8.611, 4.022], [5.869, 9.491, 0.787], [10.7, 3.306, 1.704], [7.448, 2.618, 9.419], [4.992, 6.559, 7.126], [8.191, 1.297, 1.438], [4.345, 3.799, 1.648], [5.901, 1.069, 7.399], [3.677, 4.5, 5.08], [0.679, 8.341, 10.663], [0.525, 11.144, 8.334]]}}, "structure_relaxed_by_dft": {"cubic_cell_side_angstrom": 11.196, "positions_angstrom": {"Hf": [[2.62, 8.82, 7.327], [6.615, 6.645, 2.146], [4.512, 1.355, 10.875], [1.512, 10.539, 3.872], [9.77, 0.593, 4.519]], "La": [[0.008, 3.523, 5.17], [1.395, 6.561, 2.378], [4.143, 6.015, 10.511], [9.503, 9.08, 2.111], [0.501, 3.31, 9.526], [7.467, 3.476, 5.111], [5.463, 0.638, 3.462]], "O": [[9.809, 7.068, 6.629], [7.011, 4.287, 10.255], [5.342, 7.586, 0.655], [2.992, 5.056, 1.527], [10.298, 1.392, 1.032], [6.946, 1.776, 11.132], [8.22, 6.218, 0.924], [7.278, 8.55, 2.002], [2.488, 5.583, 4.313], [5.392, 5.13, 5.778], [0.26, 4.543, 2.888], [1.662, 10.512, 6.673], [5.994, 10.382, 7.267], [3.908, 0.938, 7.296], [8.245, 8.855, 7.894], [8.742, 3.393, 1.166], [1.104, 2.746, 0.756], [10.007, 10.746, 7.937], [0.52, 10.024, 0.406], [1.359, 7.537, 6.747], [10.918, 7.548, 0.85], [7.023, 9.32, 10.352], [8.838, 10.98, 11.181], [9.362, 4.863, 5.353], [1.709, 0.338, 2.233], [8.325, 8.396, 4.801], [1.456, 9.558, 9.032], [9.912, 8.876, 9.807], [6.706, 11.089, 1.53], [1.123, 1.656, 7.586], [7.048, 2.817, 7.519], [3.213, 5.341, 6.891], [9.229, 3.111, 9.562], [8.882, 0.036, 2.796], [5.837, 9.635, 4.733], [10.231, 2.334, 3.309], [4.631, 9.667, 2.419], [2.099, 5.106, 9.503], [10.823, 10.028, 3.961], [8.88, 6.043, 9.325], [5.609, 5.864, 8.642], [3.955, 8.183, 5.957], [8.254, 10.877, 5.596], [7.649, 5.967, 3.757], [6.45, 7.564, 6.557], [5.38, 1.876, 9.102], [3.483, 7.368, 8.437], [0.476, 4.62, 7.401], [4.958, 7.011, 3.433], [4.223, 3.461, 10.964], [0.273, 7.08, 9.055], [2.257, 7.568, 0.048], [0.127, 0.917, 9.879], [7.291, 2.094, 2.956], [2.549, 0.989, 10.684], [7.606, 0.624, 8.727], [9.354, 2.186, 5.678], [0.725, 1.013, 4.957], [5.785, 4.897, 1.494], [5.871, 1.638, 5.596], [10.445, 7.104, 3.536], [2.403, 8.702, 3.681], [2.587, 2.988, 5.613], [4.519, 3.53, 3.664], [10.625, 4.652, 0.088], [4.422, 1.783, 1.664], [4.718, 10.54, 10.907], [3.259, 0.132, 4.714]], "Ta": [[8.426, 10.263, 9.543], [2.448, 1.15, 6.158], [0.973, 0.731, 0.537], [9.155, 6.675, 4.756], [7.251, 9.373, 6.102], [8.7, 4.901, 10.949], [1.647, 5.949, 7.883], [9.584, 7.482, 8.414], [4.338, 8.611, 4.014], [5.852, 9.474, 0.763], [10.688, 3.308, 1.69], [7.417, 2.631, 9.402], [4.993, 6.554, 7.107], [8.183, 1.298, 1.442], [4.324, 3.774, 1.654], [5.892, 1.064, 7.392], [3.68, 4.484, 5.078], [0.688, 8.331, 10.664], [0.51, 11.126, 8.332]]}}, "run_times": ["melt and quench on the learned potential PET-MAD-S 1.6 (with VASP's single points, to correct its pressure), 6 runs (99 to 100 atoms): 5,698 to 8,723 s each on 4 vCPUs (AMD EPYC).", "r²SCAN+rVV10 relaxation in VASP, 6 runs (99 to 100 atoms): 891 to 5,608 s each on 16 vCPUs (AMD EPYC, Intel Xeon).", "r²SCAN response to a field in VASP, 4 runs (99 to 100 atoms): 1,608 to 4,561 s each on 16 vCPUs (AMD EPYC).", "r²SCAN+rVV10 force constants in VASP, 4 runs (99 to 100 atoms): 420 to 1,347 s each on 16 vCPUs (AMD EPYC, Intel Xeon).", "r²SCAN+rVV10 elastic constants in VASP, 6 runs (99 to 100 atoms): 827 to 1,986 s each on 16 vCPUs (AMD EPYC).", "HSE06 levels in VASP, 4 runs (99 to 100 atoms): 250 to 688 s each on 16 vCPUs (AMD EPYC).", "r²SCAN optical spectrum in VASP, 4 runs (99 to 100 atoms): 617 to 1,456 s each on 16 vCPUs (AMD EPYC, Intel Xeon)."]}